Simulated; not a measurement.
{"formula": "RbIO4", "space_group": "I4_1/a", "property": "point defect", "of": {"defect": "interstitial Li"}, "method": {"name": "r²SCAN supercell at one k-point, searched from several starting structures in PBEsol, corrected for its size, and set against HSE06's band edges", "program": "VASP 6.6.1, with our DFT code for the band edges and the permittivity, and pydefect 0.10.1 for the correction"}, "notes": ["Charges from +1 to −1 were calculated, in a supercell of 60 atoms whose images lie 11.4 Å apart. There, at one mean-value k-point, away from Γ, VASP relaxed seven defect structures with PBEsol, and then, with r²SCAN, the best at each charge that the defect held. A relaxation stops, often at its first step in the second functional, once it is predicted to gain under 4 meV more in the first or 8 meV in the second, and that gain is counted. One that runs out of steps may have up to 50 meV left. The size correction (after Kumagai and Oba) uses a static permittivity of 4.9 to 5.6 by axis.", "Only its likeliest places were calculated, so a lower one may have been missed. Only the nearest neighbours are listed, so longer bonds may be left out. HSE06 often makes so wide a gap too narrow, by a few tenths of an eV or, in the widest, by over 2 eV, so levels may lie further from one edge or both than is given, and one just inside the true gap may be missed. The edges' error also passes into the formation energies of charged states, and of those with a shallow or localised carrier.", "The remaining notes are on the crystal's structure and ground state.", "The gap in r²SCAN is typically 20 to 30% too narrow, by our tests."], "caution": "Some of these results are doubtful; see the notes after them.", "structure": {"origin_choice": 2, "cell": {"a": 5.954, "c": 12.894}, "sites": [["Rb", "4a", 0, 0.25, 0.125], ["I", "4b", 0, 0.25, 0.625], ["O", "16f", 0.1263, 0.0386, 0.7027]], "relaxed_in": "r²SCAN", "starting_structure": "a measured one from the Crystallography Open Database"}, "values": {"host_band_gap_eV": 4.57, "stable_charges": [1, 0], "further_charges_may_be_stable": true, "transition_levels": [{"charges": "+1/0", "above_valence_band_eV": null, "below_conduction_band_eV": null}], "formation_energy_with_fermi_level_at_valence_band_top_eV": {"+1": -2.03, "0": null, "-1": 6.2}, "formation_energy_with_fermi_level_in_mid_gap_eV": 0.25, "growth_for_these_energies": {"chemical_potentials_from_elements_at_0_K_eV": {"Li": -3.68}, "in_equilibrium_with": ["the phases into which the crystal would decompose, in its place", "solid RbIO₃ from the Materials Project", "solid Li₅IO₆ from the Materials Project", "solid Rb₄I₂O₉ (structure by analogy)"]}, "unpaired_electrons": {"+1": 0, "0": 1}}, "ground_state": {"method": "r²SCAN", "program": "our DFT code", "energy_above_hull_meV_per_atom": 93, "magnetic_order": "none"}, "notes_on_the_results": {"notes": ["Aligned by the mean electrostatic potential, HSE06's valence-band top lies 0.85 eV below r²SCAN's, and its conduction-band bottom 0.45 eV above r²SCAN's, whose gap is 3.27 eV with the supercell's settings. These values leave out spin–orbit coupling, which hardly changes the ground state's gap. Unless it is said below, a deep level stays put while those edges move, so its depth changes by that edge's shift.", "It isn't known whether the defect can turn negative.", "At a charge of +1, it has 5 O at 2.04 to 2.45 Å. At a charge of 0 the defect has the localised electron. 28% of its orbital is on one O, with 38% in all on two more O and 22% on one I nearby. The first O's bond to I, of 1.77 Å, lengthens by 0.09 Å, and its 2 bonds to Rb, of 2.92 to 3.06 Å, change by between −0.31 and +0.02 Å. The O moves 0.38 Å relative to those neighbours.", "By these energies the crystal can't form from I₂ and O₂ at 1000 K and 1 bar (−1.06 eV for I and −1.10 eV for O), so, of the growths that its competing phases allow, the one that needs the least of those gases is taken, whether or not it is the best. These energies put the crystal 88 meV per atom above its competing phases of other formulas, so it is taken as level with them, which narrows the chemical potentials' range or fixes them. From its element at 0 K, whatever else that would form, it costs 3.68 eV less.", "The following capture's numbers are only for information, and aren't settled, since the energy of one of its two charges isn't. At a charge of 0 the defect can capture a hole from the valence-band top, which frees 2.72 eV. The atoms then move, by 5.8 amu^½ Å in mass-weighted distance, and give 1.48 eV to phonons, so the emission peaks at 1.25 eV. Of that relaxation, 0.31 eV is the correction for the cell's size, mostly for the ions' polarisation beyond it. The motion and its forces are only those within the cell. By the forces that set off that motion, the phonons' mean energy is 47 meV, and so the Huang–Rhys factor is 31. That makes the band 0.62 eV wide at half its height in the cold, and 0.73 eV at 300 K. The two states' parabolas cross 0.26 eV up, which is the classical barrier to capture without light. Any error in HSE06's gap passes into these energies.", "At a charge of 0 the electron is loosely trapped. In our tests such ones came out up to 1.1 eV deeper than in HSE06, so that charge's energy and levels aren't settled.", "These numbers aren't settled, and are only for information. With the Fermi level at the valence-band top, the formation energy came out at 0.69 eV at a charge of 0. A localised carrier's energy is from an orbital of the distorted cell without it, and moves with its band edge from r²SCAN to HSE06. Counted from the valence-band top, the runs put the level (+1/0) at 2.72 eV.", "With the Fermi level less than 2.03 eV above the valence-band top its energy is below zero, so it would form until it had pushed the Fermi level back. No growth is in equilibrium with so unstable a crystal. Its own atoms' chemical potentials are on average 0.09 eV higher than those that are used, and one element's may be many times that, which would shift the formation energies, but not the levels."], "on_the_method": {"known_error": "This sort of defect wasn't checked systematically, but donors' levels deeper than 0.1 eV were 0.4 eV from measured ones on average, and anion vacancies' 0.6 eV; formation energies were 0.5 eV off for Schottky and Frenkel pairs, nearly all in halides, and a like calculation of neutral oxygen vacancies was 0.8 eV off."}}, "run_times": {"this_property": ["Our DFT code, r²SCAN single point (12 atoms, 36 k-points): 10 s on 4 vCPUs (Intel Xeon).", "Our DFT code, HSE06 single point with band energies (12 atoms, 32 k-points, bands at 1 k-point): 41 s on 16 vCPUs (Intel Xeon).", "Our DFT code, r²SCAN single point with band energies (12 atoms, 75 k-points, bands at 4 k-points): 18 s on 4 vCPUs (Intel Xeon).", "Our DFT code, r²SCAN DFPT Γ-point phonons, permittivity and Born charges with their ground state (12 atoms, 36 k-points, further k-points of its own for the field's response): 31 s on 16 vCPUs (Intel Xeon).", "pydefect, finite-size charge corrections, 14 runs: 2 s each on 4 vCPUs (Intel Xeon), summing to 28 s.", "Its runs, timed or not, include those on the perfect crystal, and any on an element, but not those behind its hull of competing phases."]}}